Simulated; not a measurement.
{"material": "amorphous Si₀.₇Sc₀.₃O₁.₈₅ on Si", "family": "amorphous insulators on silicon, germanium and other cubic channels", "design": {"channel": "Si", "host": "Si", "guest": "Sc", "share": 0.3, "nitrogen": 0}, "what": "one cell of amorphous Si₀.₇Sc₀.₃O₁.₈₅", "formula": "Sc12O74Si28", "method": "Quenched from the melt with the learned potential PET-MAD, which also gave the vibrations, and relaxed with its cell in r²SCAN (our DFT code). The gap with vibrations is from one snapshot, so its difference from the gap at rest is noisy. A gap is at Γ. It passes over one filled level for every 20 anions, and up to as many empty ones that are spread over fewer than ten atoms. The optical permittivity is from r²SCAN in VASP.", "check_against_measurements": {"summary": "This method failed its check, against internal photoemission from one group on 12 channels and photoemission from seven groups on silicon. Between channels, a change in the insulator's conduction edge over the channel's valence edge was 0.68 eV off (root mean square), where 0.5 was allowed and predicting no change gives 0.70. A change of insulator was 0.69 eV off for electrons, against 0.64, and 0.87 for holes, against 0.92. Without silica, both were about twice as far off as predicting no change. Against internal photoemission, the conduction edges of insulators other than silica lay 0.5 eV too low on silicon, on average, and 0.5 eV too high on germanium. Barriers for holes were 0.7 eV too high on average, and Al₂O₃'s and HfO₂'s on silicon 0.9 to 2.3 eV too high. Nine of the alloy channels weren't compared, SiGe among them. The channel's gap, which the barrier for electrons subtracts, is unchecked, as are the density, the permittivity and the bonds.", "properties": {}}, "caveats": ["By our own rule, a cell is partly crystallised if its cations' strongest Bragg peak is over half a perfect crystal's. Glassy ones have 0.15 to 0.4 of it, and some lie between.", "The hybrid's gaps of these glasses can miss those of real films by about 2 eV either way. Silica's is 9.9 eV against a measured 8.9 (Afanas'ev and Stesmans, 2000)."], "quench_ps": 13.8, "partly_crystallised": false, "density_g_cm3": 2.409, "optical_permittivity_zz": 2.474, "gap_ev": {"r2scan": 4.824, "hse06": 6.224, "dielectric_dependent_pbe0": 8.741, "dielectric_dependent_pbe0_with_vibrations": 8.419}, "cations": {"Sc": {"anions_around": 5.083, "median_bond_angstrom": 2.103}, "Si": {"anions_around": 4.0, "median_bond_angstrom": 1.624}}, "largest_force_left_ev_angstrom": 0.037, "structure_from_learned_potential": {"lattice_angstrom": [[11.981, 0.0, 0.0], [0.0, 11.981, 0.0], [0.0, 0.0, 11.981]], "sites_fractional": [["Sc", 0.6009, 0.2943, 0.7155], ["O", 0.5121, 0.1273, 0.0167], ["O", 0.7477, 0.2464, 0.7351], ["O", 0.2677, 0.7363, 0.5119], ["O", 0.363, 0.5821, 0.3884], ["O", 0.6507, 0.7263, 0.8854], ["Sc", 0.9805, 0.1927, 0.2221], ["Sc", 0.5402, 0.8681, 0.4873], ["O", 0.121, 0.4975, 0.7152], ["Si", 0.6202, 0.3874, 0.2366], ["O", 0.8517, 0.3384, 0.9027], ["O", 0.0568, 0.3991, 0.5279], ["Si", 0.2721, 0.2935, 0.8397], ["Si", 0.5503, 0.6959, 0.9755], ["O", 0.2479, 0.8349, 0.0051], ["O", 0.5623, 0.474, 0.7361], ["O", 0.8535, 0.6685, 0.9671], ["Si", 0.1765, 0.758, 0.9201], ["O", 0.6315, 0.0797, 0.1914], ["O", 0.2069, 0.8588, 0.326], ["Si", 0.8902, 0.9347, 0.18], ["Sc", 0.7429, 0.3577, 0.0193], ["O", 0.0145, 0.537, 0.365], ["O", 0.065, 0.7208, 0.9922], ["Sc", 0.9835, 0.9032, 0.5607], ["Si", 0.9783, 0.6625, 0.3469], ["O", 0.0453, 0.3192, 0.3298], ["O", 0.8554, 0.4057, 0.4256], ["O", 0.9317, 0.8739, 0.9083], ["O", 0.547, 0.9262, 0.3172], ["O", 0.3243, 0.3617, 0.3437], ["O", 0.8994, 0.2746, 0.0984], ["O", 0.3862, 0.9844, 0.9134], ["O", 0.3418, 0.0666, 0.6556], ["Si", 0.4776, 0.0787, 0.661], ["Si", 0.2467, 0.8627, 0.4638], ["O", 0.9116, 0.0454, 0.1066], ["O", 0.5911, 0.3497, 0.9024], ["O", 0.0245, 0.77, 0.4219], ["Si", 0.9906, 0.411, 0.411], ["Si", 0.4138, 0.4606, 0.3596], ["O", 0.8799, 0.776, 0.5969], ["Si", 0.3711, 0.889, 0.0109], ["O", 0.3061, 0.4181, 0.8641], ["O", 0.5382, 0.9704, 0.6167], ["O", 0.606, 0.2902, 0.1405], ["Si", 0.6165, 0.1626, 0.0895], ["Sc", 0.5629, 0.5285, 0.576], ["O", 0.8928, 0.0207, 0.4993], ["O", 0.2584, 0.2049, 0.5043], ["Sc", 0.4212, 0.2456, 0.4533], ["Si", 0.9404, 0.7702, 0.9944], ["Si", 0.8649, 0.2924, 0.7777], ["Si", 0.6621, 0.9918, 0.2895], ["O", 0.9302, 0.3765, 0.6995], ["Si", 0.7569, 0.6432, 0.8772], ["O", 0.943, 0.5671, 0.6005], ["O", 0.496, 0.6991, 0.521], ["Si", 0.8139, 0.1044, 0.4359], ["Si", 0.0782, 0.8271, 0.3035], ["Sc", 0.8867, 0.1607, 0.988], ["O", 0.4802, 0.4185, 0.4721], ["Si", 0.0287, 0.9264, 0.8271], ["O", 0.6431, 0.6219, 0.3435], ["O", 0.8649, 0.1431, 0.3186], ["O", 0.8413, 0.6745, 0.3404], ["O", 0.5034, 0.4529, 0.2557], ["O", 0.7701, 0.9236, 0.2425], ["O", 0.5115, 0.1225, 0.7901], ["O", 0.7217, 0.1779, 0.0059], ["O", 0.5118, 0.1958, 0.5941], ["O", 0.735, 0.6191, 0.5442], ["O", 0.1413, 0.2563, 0.8612], ["O", 0.3439, 0.2028, 0.9088], ["O", 0.6727, 0.3931, 0.5674], ["O", 0.7121, 0.4637, 0.1679], ["Si", 0.726, 0.6904, 0.4251], ["O", 0.388, 0.1444, 0.3321], ["O", 0.7075, 0.5197, 0.9133], ["Si", 0.018, 0.4621, 0.6421], ["Si", 0.744, 0.3384, 0.4654], ["O", 0.3709, 0.9137, 0.4442], ["O", 0.1294, 0.1345, 0.6799], ["O", 0.0454, 0.7107, 0.2368], ["O", 0.2461, 0.6602, 0.8663], ["O", 0.0742, 0.0447, 0.8861], ["O", 0.3887, 0.9401, 0.132], ["O", 0.1386, 0.1453, 0.2347], ["O", 0.9986, 0.9272, 0.2636], ["O", 0.6899, 0.0517, 0.4068], ["O", 0.4584, 0.7906, 0.9758], ["O", 0.6927, 0.8148, 0.4495], ["Sc", 0.3885, 0.9861, 0.2864], ["Si", 0.0767, 0.1525, 0.8028], ["O", 0.2961, 0.273, 0.7058], ["O", 0.943, 0.1815, 0.8048], ["O", 0.6644, 0.3335, 0.3521], ["O", 0.1512, 0.9267, 0.5271], ["Si", 0.2521, 0.1663, 0.633], ["O", 0.8901, 0.8168, 0.1108], ["Si", 0.8448, 0.6548, 0.6272], ["Sc", 0.2702, 0.541, 0.7616], ["Si", 0.5789, 0.4797, 0.8717], ["Sc", 0.2047, 0.238, 0.3396], ["O", 0.7813, 0.2166, 0.5062], ["O", 0.3695, 0.5637, 0.617], ["O", 0.1302, 0.8387, 0.8207], ["O", 0.979, 0.9601, 0.7117], ["Sc", 0.7158, 0.63, 0.1989], ["O", 0.5006, 0.5743, 0.9293], ["O", 0.801, 0.6341, 0.7527], ["Si", 0.3688, 0.6477, 0.5106], ["Si", 0.4376, 0.108, 0.9073], ["O", 0.6093, 0.6821, 0.095]]}, "structure_after_r2scan": {"lattice_angstrom": [[11.665, 0.292, 0.087], [0.292, 12.073, -0.546], [0.087, -0.546, 12.319]], "sites_fractional": [["Sc", 0.6521, 0.3004, 0.6611], ["O", 0.5518, 0.1064, 0.9948], ["O", 0.7674, 0.2928, 0.7661], ["O", 0.2676, 0.7527, 0.5314], ["O", 0.3497, 0.5794, 0.4134], ["O", 0.6349, 0.7587, 0.8914], ["Sc", 0.0179, 0.1284, 0.24], ["Sc", 0.5293, 0.8645, 0.4637], ["O", 0.1362, 0.5152, 0.6963], ["Si", 0.6035, 0.3738, 0.2374], ["O", 0.8545, 0.3854, 0.9463], ["O", 0.0353, 0.3892, 0.5412], ["Si", 0.2958, 0.3063, 0.8578], ["Si", 0.5353, 0.7106, 0.9677], ["O", 0.2261, 0.8675, 0.992], ["O", 0.5641, 0.4522, 0.7292], ["O", 0.8575, 0.7082, 0.8725], ["Si", 0.1754, 0.7776, 0.902], ["O", 0.6406, 0.0592, 0.1772], ["O", 0.1975, 0.8118, 0.3295], ["Si", 0.8812, 0.9008, 0.1733], ["Sc", 0.7159, 0.3502, 0.0177], ["O", 0.0154, 0.515, 0.3758], ["O", 0.0598, 0.7335, 0.9584], ["Sc", 0.9617, 0.9015, 0.5631], ["Si", 0.9695, 0.6295, 0.3355], ["O", 0.0643, 0.2919, 0.3411], ["O", 0.8601, 0.383, 0.4037], ["O", 0.9365, 0.9125, 0.9118], ["O", 0.5337, 0.9273, 0.3062], ["O", 0.3191, 0.3585, 0.3784], ["O", 0.0083, 0.1983, 0.1044], ["O", 0.3764, 0.0017, 0.92], ["O", 0.3466, 0.0727, 0.656], ["Si", 0.4869, 0.0758, 0.6579], ["Si", 0.2329, 0.8561, 0.4584], ["O", 0.909, 0.0164, 0.1283], ["O", 0.585, 0.3913, 0.9327], ["O", 0.0002, 0.7454, 0.4108], ["Si", 0.9972, 0.391, 0.4157], ["Si", 0.4066, 0.4566, 0.3838], ["O", 0.8773, 0.7715, 0.6069], ["Si", 0.3525, 0.9155, 0.0124], ["O", 0.3104, 0.4353, 0.8786], ["O", 0.5436, 0.9708, 0.5886], ["O", 0.5857, 0.2703, 0.1461], ["Si", 0.6339, 0.1474, 0.0901], ["Sc", 0.5674, 0.5453, 0.5928], ["O", 0.8617, 0.0159, 0.5098], ["O", 0.2624, 0.2166, 0.5279], ["Sc", 0.4303, 0.2529, 0.477], ["Si", 0.9318, 0.7871, 0.9544], ["Si", 0.8836, 0.3304, 0.8251], ["Si", 0.6522, 0.982, 0.2781], ["O", 0.9657, 0.3939, 0.7487], ["Si", 0.7321, 0.6715, 0.8367], ["O", 0.9162, 0.5586, 0.6334], ["O", 0.4996, 0.7023, 0.5219], ["Si", 0.8047, 0.1006, 0.4349], ["Si", 0.0683, 0.7857, 0.3006], ["Sc", 0.925, 0.1153, 0.0057], ["O", 0.4869, 0.4236, 0.4863], ["Si", 0.0299, 0.9447, 0.817], ["O", 0.6202, 0.6338, 0.3227], ["O", 0.8849, 0.1362, 0.3397], ["O", 0.8307, 0.6436, 0.3123], ["O", 0.4855, 0.4428, 0.2718], ["O", 0.761, 0.895, 0.239], ["O", 0.5235, 0.0877, 0.7851], ["O", 0.7537, 0.1812, 0.0334], ["O", 0.5233, 0.1941, 0.6069], ["O", 0.7436, 0.6149, 0.5068], ["O", 0.1695, 0.2617, 0.8892], ["O", 0.3863, 0.2233, 0.9132], ["O", 0.691, 0.4138, 0.5543], ["O", 0.6901, 0.4472, 0.1686], ["Si", 0.7178, 0.6847, 0.4013], ["O", 0.3982, 0.1495, 0.3561], ["O", 0.7081, 0.5486, 0.872], ["Si", 0.0179, 0.4676, 0.6571], ["Si", 0.7447, 0.3387, 0.4482], ["O", 0.3513, 0.9142, 0.4318], ["O", 0.1324, 0.1541, 0.6994], ["O", 0.0443, 0.6654, 0.2315], ["O", 0.2614, 0.6804, 0.8559], ["O", 0.0818, 0.0573, 0.8842], ["O", 0.3635, 0.9729, 0.1322], ["O", 0.1836, 0.0845, 0.2873], ["O", 0.993, 0.8832, 0.2508], ["O", 0.6832, 0.0592, 0.3859], ["O", 0.4397, 0.8069, 0.9914], ["O", 0.6939, 0.8121, 0.4351], ["Sc", 0.3549, 0.0006, 0.2892], ["Si", 0.0898, 0.1741, 0.8257], ["O", 0.3079, 0.2819, 0.7243], ["O", 0.955, 0.2126, 0.8467], ["O", 0.6597, 0.3265, 0.3447], ["O", 0.1234, 0.9238, 0.5107], ["Si", 0.2573, 0.1786, 0.6496], ["O", 0.874, 0.7998, 0.0759], ["Si", 0.8237, 0.6568, 0.6132], ["Sc", 0.283, 0.5433, 0.7671], ["Si", 0.5814, 0.4929, 0.859], ["Sc", 0.2218, 0.2227, 0.3677], ["O", 0.7571, 0.2217, 0.5066], ["O", 0.3844, 0.5842, 0.6316], ["O", 0.128, 0.8468, 0.8017], ["O", 0.9699, 0.9758, 0.7112], ["Sc", 0.6923, 0.6159, 0.1823], ["O", 0.4917, 0.5988, 0.8949], ["O", 0.7177, 0.6574, 0.7043], ["Si", 0.3692, 0.6581, 0.5272], ["Si", 0.4562, 0.1042, 0.9025], ["O", 0.5956, 0.6716, 0.0761]]}, "run_times": ["r²SCAN and HSE06 on the channel's crystal in our DFT code (8 atoms): 26 s on 16 vCPUs (Intel Xeon).", "melt, quench and vibrations of the glass with PET-MAD, 6 runs (114 atoms): 978 to 2,525 s each on 4 vCPUs (AMD EPYC, Intel Xeon).", "r²SCAN relaxation of the glass in our DFT code, 6 runs (114 atoms): 125 to 663 s each on 16 vCPUs (AMD EPYC, Intel Xeon).", "levels of the glass in our DFT code, once with HSE06 and twice with dielectric-dependent PBE0, 6 runs (114 atoms): 268 to 544 s each on 16 vCPUs (AMD EPYC, Intel Xeon).", "melt and quench of the insulator on the channel with PET-MAD, 10 runs (235 atoms): 844 to 1,925 s each on 16 vCPUs (AMD EPYC, Intel Xeon).", "r²SCAN relaxation of the stack in our DFT code, 10 runs (235 atoms): 101 to 236 s each on 16 vCPUs (AMD EPYC, Intel Xeon)."]}